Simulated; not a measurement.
{"formula": "CaLa2Ni2Pt7", "space_group": "R-3m", "property": "magnetic ground state among collinear orders", "method": {"name": "r²SCAN", "program": "dft", "known_error": "On metals of V to Ni other than oxides and halides in our tests, it told rightly whether a magnet has a net moment or is an antiferromagnet in 82 of 96, made strong magnets' net moments 14% too large on average, and gave moments to 13 of 22 that have no magnetic order. Its competing phases and elements may have used any of our builds. Put on one zero, their energies agreed within 0.13 meV per atom in nine of ten, but about one magnetic run in fifty ended in another state."}, "notes": ["The moments are spins alone, and a site's is that within a sphere whose radius is about 0.4 of its atom's shortest bond.", "A label such as Pt2 counts that element's sites, in the structure's order.", "The values with spin–orbit coupling rest on a further run, with no atom moved and the spins started along c. All the others leave it out.", "Plain r²SCAN's moments in the antiferromagnetic metals that we tested were about right where the measured ones are large, but 1 to 2 μB too high where those are about 2 μB or less. Plain r²SCAN also gives moments, small or large, to many metals that have no magnetic order."], "caution": "Some of these results are doubtful; see the notes after them.", "structure": {"cell": {"a": 5.43, "c": 25.778}, "sites": [["Ca", "3a", 0, 0, 0], ["La", "6c", 0, 0, 0.1372], ["Ni", "6c", 0, 0, 0.3327], ["Pt", "3b", 0, 0, 0.5], ["Pt", "18h", 0.1657, 0.8343, 0.2556]], "relaxed_in": "r²SCAN", "starting_structure": "a calculated one from the Open Quantum Materials Database"}, "values": {"magnetic_order": "antiferromagnetic", "kind_of_order_is_decided_in_this_method": false, "net_moment_μB_per_formula_unit": 0.0, "site_moments_μB": {"Ni": [0.64, -0.64], "Pt2": [0.08, -0.08]}, "with_spin_orbit": {"sizes_of_spin_moments_μB": {"Ni": 0.63}}, "without_it_on_the_same_k_points": {"sizes_of_spin_moments_μB": {"Ni": 0.65}}, "list_of_orders": [{"order": "the ground state's order (spins opposed in none of the Ni–Ni pairs at 3.13 Å, none at 6.27 Å and all at 8.62 Å)", "energy_meV_per_magnetic_atom": -4.8}, {"order": "parallel spins", "energy_meV_per_magnetic_atom": 0}, {"order": "spins opposed in all of the Ni–Ni pairs at 3.13 Å, all at 6.27 Å and all at 8.62 Å", "energy_meV_per_magnetic_atom": 36}, {"order": "spins opposed in 2/3 of the Ni–Ni pairs at 3.13 Å, none at 6.27 Å and all at 8.62 Å (0.5 μB on Ni)", "energy_meV_per_magnetic_atom": 40}]}, "ground_state": {"method": "r²SCAN", "program": "dft", "energy_above_hull_meV_per_atom": 47}, "notes_on_the_results": {"notes": ["By their coarse meshes of k-points, the list's energies can be several meV off.", "The magnetic order is undecided, since the lowest states are too close to rank with confidence. One of them has a net moment of 1.5 μB per formula unit, and the values are for another. Spins are parallel out to 8.29 Å, and opposed in all of the Ni–Ni pairs at 8.62 Å and in all at 9.12 Å. The spins form alternating (001) layers, 8.6 Å apart.", "This is the lowest state found from ten collinear starts. The list's distances and energies, per Ni, are from rougher runs with fewer k-points, on the structure relaxed from parallel spins. With the full k-points, and relaxed only where that promised a gain, this state lies 3.3 meV per Ni below parallel spins. Relaxing this order promised next to no gain, so its structure is the one to which the parallel start relaxed. The list leaves out further states, from +43 up."]}}